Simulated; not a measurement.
{"what": "the Mo 3d and O 1s XPS lines at a defect", "defect": "La in place of Mo", "place": "in the electrode's outer plane at interface 1", "stack": "amorphous Al₂O₃ between Mo(110) electrodes with 6.2 more O per nm²", "series": ["XPS lines: The electrode's outermost Mo site at interface 1, in a stack of amorphous Al₂O₃ between Mo(110) electrodes with 6.2 more O per nm², by what takes it"], "model": "The clean cell has 259 atoms and an area of 112 Å², with sides of 10.3 and 10.9 Å. It repeats the electrode and the oxide with no vacuum, so it's a shorted capacitor with two interfaces, whose outer planes of metal are 19.3 Å apart. The electrode is 5 atomic planes of bcc Mo(110). It has r²SCAN's lattice. The oxide has 7 O atoms beyond its formula for each interface. So thin a glass lies partly in layers along the electrodes. The learned potential PET-MAD melted the oxide and cooled it over 19 ps to its bulk's density, with springs that kept the electrode whole and the layers from mixing. r²SCAN took one of 3 such stacks, in which less space charge was frozen than in the lowest, tried 14 local disturbances on it (none of the last round lowered it by over 0.06 eV), and relaxed its atoms and period. It is one model, and a real interface has many structures. A barrier comes from a straight line through the oxide's inner potentials, extended towards the metal, though in a glass they can bend. ", "method": "XPS binding energies by ΔSCF in VASP 6.6.1, with plane waves to 420 eV and PAW potentials, in the meta-GGA r²SCAN, the meta-GGA LAK and the GGA PBEsol, each self-consistent. A binding energy is the total energy with one core electron taken from one atom, less the ground state's, with the atoms held. The valence electrons relax about the hole. The hole is spherical and has no spin, and the other core electrons are frozen, so there are no multiplets, spin–orbit splittings, satellites or widths. The structures were relaxed beforehand in our DFT code's r²SCAN. The runs have the one k-point (¼, ¼, 0), 0.2 eV of Gaussian smearing and no spin. The electron goes to the Fermi level, so the cell stays neutral. The hole's periodic images are removed by this study's own model of a Gaussian charge between grounded plates, with the oxide's calculated optical permittivity. The metal's electrons screen the hole, partly on its own atom, whose gain is counted in the bands within about 1 eV of the Fermi level. Holes are made only in the metal and within about 5.5 Å of it, since in so small a cell a further one and its images can pull the oxide's conduction band down to the Fermi level. The defect has the lowest form that a search found near its site, from starts that were built by rule or proposed by learned potentials. It's named as it was built, and its bonds show what it became. Only a few of the added and near atoms have a hole. Most near ones were picked for a bond to an added atom or for the largest change of their potential in our DFT code, so they aren't typical. The Fermi level sets its charge. Its own images are removed by that model too, with the static permittivity and a charge that is fitted to the far atoms' levels. The PAW files are Al_GW, La, Mo_sv and O. Where mixing didn't settle, a run went on by direct minimisation, and any error from FEXCP is that first try's.", "known_errors": "Against measurements, this study's HSE06 values (r²SCAN's at metals) were off on average by 0.32 eV (28.4%) in 55 shifts of atoms at interfaces or defects (with the right sign in 50 of the 51 of 0.3 eV or more), 0.33 eV (12.1%) in 16 shifts between layers (with the right sign in 16 of the 16 of 0.3 eV or more) and 0.42 eV (42% of a typical shift of 1 eV) in 38 lines counted from another element's or from a metal's Fermi level. Our marks are 25% with nine right signs in ten for each of the first two groups, and 0.5 eV for the third. By those, the first misses. Without GeO₂'s values, whose miss led us to change Ge's PAW file, the first group was 0.29 eV (26.6%) off, and the first misses. 49 more measured values have no calculated one. A measured peak's assignment to a bonding is itself often inferred, and some were measured on another shell, as Ga's and Ge's 3d. Of the shifts in the first two groups, O's 12 were 0.50 eV (32.1%) off. As a test of the frozen core, HSE06's shifts between gas molecules were set against all-electron ΔSCF in PySCF: Mo 3d was, in one shift, 0.33 eV (7%) too large; O 1s was, on average over 15 shifts, 0.02 eV (1%) off. The oxide's binding energies include this model's interface dipole, and are probably too high: against 18 measurements, such stacks' barriers for electrons in our DFT code's HSE06 were 0.8 eV off on average (25%) with oxidised interfaces and 1.3 eV (42%) with stoichiometric ones, mostly too low. In r²SCAN, in two stacks on Ru, a 4 × 4 mesh of k-points lowered the metal's line by 0.12 to 0.13 eV, which can be most of a metal atom's shift, and six of the oxide's by up to 0.06 eV (6% of a shift of 1 eV). In four stacks, twice the area moved eight of the oxide's lines by −0.07 to +0.12 eV. It raised most those whose hole draws part of an electron into the oxide, as happens where the barrier is low. ", "notes": ["No hole was made on La, as in tests that pulled its empty 4f shell under the filled levels, and didn't converge."], "conventions": "A shift is positive where the binding energy is higher, and counts from a layer's mean line in the clean stack: Mo 3d from that of the electrode and O 1s from that of the amorphous Al₂O₃. A mean line is that of the layer's regular inner atoms, with their mean initial state and the mean screening of up to three of them. In the oxide they are those 3 to 5.5 Å from the metal, which screens them more than it would a thick film, and so unevenly that this zero is uncertain by a few tenths of an eV. A shift's initial-state part is that of the core's Kohn–Sham level in the ground state, and its final-state part is the rest, which comes from how the hole is screened. Each binding energy is calculated as a difference from the same line in a gas, and put on an absolute scale by the measured Mo 3d₅/₂ at 233.9 eV in Mo(C₅H₅)₂H₂ (as given in Wiebelhaus, Inorg. Chem.) and O 1s at 539.9 eV in H₂O (as given in Huang, J. Chem. Theory Comput., 20, 7990, 2024). A shift uses no measured value. Bader charges are our DFT code's, in r²SCAN, without the hole. Atoms keep their numbers in the clean stack. A depth counts from the plane that divides two layers, which an interface's own atoms can lie on either side of. Added atoms follow the last. A change is an atom's binding energy with the defect, less its own in the clean stack. Places in Å count from the defect's centre, with z across the layers.", "mean_lines_of_the_clean_stack": [{"line": "Mo 3d", "layer": "electrode", "inner_atoms": 16, "of_which_a_hole_counts_in_the_mean": 1, "shift_eV": "the zero", "Mo 3d₅/₂ binding energy from the Fermi level, eV": {"r²SCAN": 228.07, "LAK": 228.12, "PBEsol": 228.13}, "standard_deviation_of_their_initial_state_shifts_in_PBEsol_eV": 0.01}, {"line": "O 1s", "layer": "amorphous Al₂O₃", "inner_atoms": 34, "of_which_a_hole_counts_in_the_mean": 3, "shift_eV": "the zero", "O 1s binding energy from the Fermi level, eV": {"r²SCAN": 531.95, "LAK": 531.96, "PBEsol": 531.96}, "standard_deviation_of_their_initial_state_shifts_in_PBEsol_eV": 0.45, "part of the line that is screening by the other layers, in the continuum model, eV": -0.55}], "the_same_atoms_in_the_clean_stack": [{"atom": "Mo73", "place": "in the electrode's outer plane at interface 1", "bonds_angstrom": {"O216": 2.066, "O193": 2.144, "Mo69": 2.65, "Mo61": 2.654, "Mo56": 2.688, "Mo72": 2.727, "Mo60": 3.027, "Mo68": 3.121, "Mo57": 3.217}, "bader_charge": 0.48, "Mo 3d shift, eV": {"r²SCAN": 0.18, "LAK": 0.17, "PBEsol": 0.17}, "parts_of_PBEsol's_shift_eV": {"initial_state": 0.24, "final_state": -0.07}, "Mo 3d₅/₂ binding energy from the Fermi level, eV": {"r²SCAN": 228.25, "LAK": 228.29, "PBEsol": 228.29}}, {"atom": "O216", "place": "1.4 Å outside the electrode's outer plane at interface 1", "bonds_angstrom": {"Al131": 1.869, "Mo77": 2.065, "Mo73": 2.066, "Mo72": 2.288}, "bader_charge": -1.34, "O 1s shift, eV": {"r²SCAN": -1.11, "LAK": -1.28, "PBEsol": -0.86}, "parts_of_PBEsol's_shift_eV": {"initial_state": 0.69, "final_state": -1.55}, "O 1s binding energy from the Fermi level, eV": {"r²SCAN": 530.84, "LAK": 530.68, "PBEsol": 531.09}}, {"atom": "Mo76", "place": "in the electrode's outer plane at interface 1", "bonds_angstrom": {"O248": 2.209, "O165": 2.214, "O247": 2.297, "Mo65": 2.598, "Mo50": 2.618, "Mo77": 2.651, "Mo80": 2.707, "Mo59": 2.891, "Mo49": 3.011, "Mo60": 3.245}, "bader_charge": 0.68, "Mo 3d shift, eV": {"r²SCAN": 0.23, "LAK": 0.19, "PBEsol": 0.24}, "parts_of_PBEsol's_shift_eV": {"initial_state": 0.4, "final_state": -0.16}, "Mo 3d₅/₂ binding energy from the Fermi level, eV": {"r²SCAN": 228.3, "LAK": 228.31, "PBEsol": 228.36}}], "with_the_defect": [{"place": "0.6 Å outside the electrode's outer plane at interface 1", "new_bonds_angstrom": {"Mo55–La260": 3.21, "Mo59–La260": 3.53, "Mo60–La260": 3.22, "Mo68–La260": 2.82, "Mo75–La260": 3.43, "Al120–O193": 2.0, "O163–La260": 2.38, "O165–La260": 2.45, "O216–La260": 2.35}, "atoms_with_a_hole": [{"atom": "Mo73", "which": "3.0 Å from the defect's centre", "place": "in the electrode's outer plane at interface 1", "bonds_angstrom": {"O216": 2.149, "O193": 2.247, "Mo74": 2.545, "Mo61": 2.574, "Mo69": 2.623, "Mo56": 2.766, "Mo78": 2.949, "Mo57": 3.113, "Mo60": 3.122}, "bader_charge": 0.27, "Mo 3d shift, eV": {"r²SCAN": -0.14, "LAK": -0.17, "PBEsol": -0.12}, "parts_of_PBEsol's_shift_eV": {"initial_state": -0.05, "final_state": -0.07}, "Mo 3d₅/₂ binding energy from the Fermi level, eV": {"r²SCAN": 227.93, "LAK": 227.95, "PBEsol": 228.0}, "change_eV": {"r²SCAN": -0.33, "LAK": -0.34, "PBEsol": -0.29}, "parts_of_PBEsol's_change_eV": {"initial_state": -0.29, "final_state": 0.0}}, {"atom": "O216", "which": "bonded to the added La", "place": "1.4 Å outside the electrode's outer plane at interface 1", "bonds_angstrom": {"Al131": 1.782, "Mo77": 2.021, "Mo73": 2.149, "La260": 2.348}, "bader_charge": -1.4, "O 1s shift, eV": {"r²SCAN": -1.19, "LAK": -1.33, "PBEsol": -0.97}, "parts_of_PBEsol's_shift_eV": {"initial_state": 0.34, "final_state": -1.31}, "O 1s binding energy from the Fermi level, eV": {"r²SCAN": 530.76, "LAK": 530.63, "PBEsol": 530.99}, "change_eV": {"r²SCAN": -0.07, "LAK": -0.05, "PBEsol": -0.1}, "parts_of_PBEsol's_change_eV": {"initial_state": -0.35, "final_state": 0.25}}, {"atom": "Mo76", "which": "3.1 Å from the defect's centre", "place": "in the electrode's outer plane at interface 1", "bonds_angstrom": {"O248": 2.183, "O165": 2.305, "O247": 2.401, "Mo65": 2.63, "Mo50": 2.633, "Mo77": 2.68, "Mo80": 2.682, "Mo59": 2.932, "Mo49": 3.039, "Mo60": 3.287}, "bader_charge": 0.51, "Mo 3d shift, eV": {"r²SCAN": 0.05, "LAK": 0.01, "PBEsol": 0.08}, "parts_of_PBEsol's_shift_eV": {"initial_state": 0.25, "final_state": -0.17}, "Mo 3d₅/₂ binding energy from the Fermi level, eV": {"r²SCAN": 228.12, "LAK": 228.12, "PBEsol": 228.2}, "change_eV": {"r²SCAN": -0.17, "LAK": -0.18, "PBEsol": -0.16}, "parts_of_PBEsol's_change_eV": {"initial_state": -0.15, "final_state": -0.01}}], "near_atoms_angstrom": {"La260": [0.0, 0.0, 0.0], "O216": [-2.08, -0.77, 0.77], "O163": [0.6, 0.28, 2.29], "O165": [1.52, -1.77, 0.75], "Mo68": [-0.22, 2.74, -0.61], "Mo73": [-2.84, 0.61, -0.68], "Mo79": [2.93, -0.56, -0.62], "Mo76": [0.13, -3.08, -0.54], "Al201": [1.5, -1.24, 2.54], "Mo55": [1.17, 1.04, -2.81], "Mo60": [-1.25, -1.09, -2.76], "O215": [-0.31, 2.9, 1.51], "Mo77": [-2.41, -2.24, -0.57], "Al197": [0.54, 1.95, 2.74], "Mo75": [2.42, 2.34, -0.67], "Mo59": [1.37, -1.66, -2.79], "Mo56": [-1.46, 1.66, -2.83]}, "PBEsol's initial-state changes of the near atoms' lines, with no hole, eV": {"O216 1s": -0.35, "O163 1s": -0.08, "O165 1s": -0.13, "Mo68 3d": -0.16, "Mo73 3d": -0.29, "Mo79 3d": -0.13, "Mo76 3d": -0.15, "Al201 2p": 0.02, "Mo55 3d": -0.09, "Mo60 3d": -0.06, "O215 1s": 0.06, "Mo77 3d": -0.06, "Al197 2p": 0.01, "Mo75 3d": -0.12, "Mo59 3d": -0.02, "Mo56 3d": -0.02}}], "agreement_of_the_functionals_on_the_changes": {"margin": 0.1, "all methods": {"on_each_atom's_sign": {"agree": 2, "disagree": 0, "too_close_to_tell": 1}, "on_each_pair's_order": {"agree": 2, "disagree": 0, "too_close_to_tell": 1}}, "LAK against r²SCAN": {"on_each_atom's_sign": {"agree": 2, "disagree": 0, "too_close_to_tell": 1}, "on_each_pair's_order": {"agree": 2, "disagree": 0, "too_close_to_tell": 1}, "mean_difference": 0.0, "mean_absolute_difference_as_percent_of_the_mean_size": 7.0, "mean_absolute_difference_in_changes_between_atoms_as_percent_of_their_mean_size": 11.5}, "PBEsol against r²SCAN": {"on_each_atom's_sign": {"agree": 2, "disagree": 0, "too_close_to_tell": 1}, "on_each_pair's_order": {"agree": 2, "disagree": 0, "too_close_to_tell": 1}, "mean_difference": 0.00667, "mean_absolute_difference_as_percent_of_the_mean_size": 14.0, "mean_absolute_difference_in_changes_between_atoms_as_percent_of_their_mean_size": 26.9}}, "median minutes for one hole on 32 CPUs, with each functional starting from the last one's orbitals": {"PBEsol": 8.5, "r²SCAN": 5.2, "LAK": 4.9}, "run_times": ["single points of the ground state in VASP, in PBEsol, then r²SCAN, then LAK, 2 runs (259 atoms): 910 to 1,967 s each on 32 vCPUs (AMD EPYC).", "single points with a core hole in VASP, in PBEsol, then r²SCAN, then LAK, 10 runs (259 atoms): 802 to 1,981 s each on 32 vCPUs (AMD EPYC, Intel Xeon)."]}